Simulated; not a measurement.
{"formula": "CrN", "space_group": "Fm-3m", "property": "the optical frequencies, with the atoms that move in each", "method": {"name": "lattice dynamics at Γ, starting from the crystal as relaxed in LDA", "program": "our DFT code", "run_in": "LDA", "as_run": ["Our DFT code calculated the vibrations at Γ by perturbation theory in LDA, for the relaxed crystal, in its magnetic order and averaged over that order's domains."], "in_general": "The harmonic frequencies at the zone centre of the primitive cell are calculated in the ground state's own method and magnetic order, for a metal or an insulator. They leave out the longitudinal shift, anharmonicity and the rest of the zone, so they can't show that a crystal is stable. Against 15 or more crystals' measurements, r²SCAN's and HSE06's highest frequency was typically 2 or 3% off, more if soft. Our DFT code gives the force constants, or VASP the forces on displaced atoms, from which our own scripts take them. The scripts impose the crystal's symmetry and the acoustic sum rule, and find the modes."}, "notes": ["Our DFT code calculated the vibrations at Γ by perturbation theory in LDA, for the relaxed crystal, in its magnetic order and averaged over that order's domains."], "values": {"lowest_optical_vibration_at_Γ_in_cm⁻¹": 322, "highest_vibration_at_Γ_without_the_longitudinal_shift_in_cm⁻¹": 322}, "structure": {"cell": {"a": 4.02}, "sites": [["Cr", "4a", 0, 0, 0], ["N", "4b", 0.5, 0.5, 0.5]], "relaxed_in": "LDA", "starting_structure": "a measured one from the Crystallography Open Database"}, "notes_on_the_results": {"notes": ["Optical vibrations at Γ in cm⁻¹: 322 (×3). Its kinetic energy is 79% N and 21% Cr.", "Each element's frequency in cm⁻¹, if one of its atoms moved in every primitive cell, all in step, with the other atoms held, as a root mean square over sites and directions: Cr 148 and N 286. That leaves out the forces between an atom and its own copies, the nearest 2.8 Å away, so an atom that moved alone could be far faster. The root mean square of all the frequencies at Γ, with the three acoustic ones as zero, is 228 cm⁻¹."]}, "run_times": {"this_calculation": ["Our DFT code, LDA DFPT Γ-point phonons with their ground state (8 atoms, 12×12×12 k-mesh, spin-polarised): 3.0 min on 16 vCPUs (AMD EPYC)."]}}